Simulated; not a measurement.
{"material": "amorphous Sb₃₉As₁₈Te₄₃", "family": "selector and phase-change alloys", "design": {"base": "Te", "second": "As", "second_percent": 18, "third": "Sb", "third_percent": 39, "fourth": null, "fourth_percent": 0}, "nominal_atomic_percent": {"As": 18.0, "Sb": 39.0, "Te": 43.0}, "method": "A learned potential (a NEP) cooled 6 melts of about 100 atoms (starting temperature 1200 K) at 0.7 to 6.3 K/ps, under 0.3 GPa, and another, PET-MAD, annealed them. r²SCAN+rVV10 then relaxed each glass's atoms and volume at 0 K. The melts were cooled under a load, which was chosen to bring six trial glasses near their measured densities. So fast a quench leaves more disorder than a real glass has, and the composition may really crystallise or unmix. The cells were relaxed in r²SCAN+rVV10 at one k-point, without spin, first by VASP and then more tightly by our DFT code, which moved a cell's atoms by up to 0.90 Å. The density, the neighbours, the spectrum and HSE06's levels are our DFT code's, of the cells as it left them. The moduli, the formation energy and any dielectric constant are VASP's, of the cells as VASP had left them. A cell counts as relaxed if no force is over 0.15 eV/Å. A learned potential proposes how the ions follow a strain or a field, and directions in which it slides are pinned. That can leave one cell's modulus a fifth too high. The moduli are Voigt's averages, an upper bound. Neighbours are counted within 0.4 Å of the sum of their covalent radii but not across four-membered rings, and their means are over the atoms. The mean bond length averages each kind of bond's median. The formation energy is from the elements' crystals and molecules, whose runs had their own cutoff and k-meshes, with no correction. The electrons' responses are plain r²SCAN's. The spectrum is our DFT code's, of independent electrons on a 2×2×2 mesh, with the empty bands raised by HSE06's shift. Tauc's line is fitted where α is 100,000 to 400,000 per cm. The index is at 1550 nm, from that spectrum alone. The index leaves out the defects' absorption, below the Tauc gap or under 0.25 eV in r²SCAN. From that cut up to the foot of the range of Tauc's fit, or to 0.2 eV above the cut if that is higher, ε₂ is capped by a curve of Tauc's form, (1 − cut/E)², which is scaled to meet the spectrum there, so that ε₂ falls to zero with no step. That shape is a choice. The index's standard error holds the cut and the cap still. A nearly gapless cell's index can be a fifth from the others'. The gap between a cell's HSE06 levels is left out where its gap at Γ in r²SCAN+rVV10 is under 0.25 eV, as such a cell may have a lower state with spin. In plain r²SCAN the mean gap of the cells whose HSE06 gaps are given is 0.60 eV at Γ, but 0.41 eV on the spectrum's mesh, so a gap at Γ can overstate a cell's band gap.", "check_against_measurements": {"summary": "Against measurements on chalcogenide films and glasses, this method's mean error, and its root-mean-square error in a change, were: density 3% low and 4% (32 cases, and 1 with no value); Young's modulus 14% low and 20% (32 cases); index 7% high and 11% (18 cases); dielectric constant κ 4% high and 24% (8 cases, and 2 with no value); Tauc gap 22% low and 29% (27 cases). Over amorphous materials of all sorts, they were 1% high and 2% for 50 bond lengths, and 1% high and 13% for 53 coordination numbers. Between like materials the Tauc gap did no better than predicting no change. There were too few cases to judge dielectric constant κ. No formation energy or thermal conductivity was compared. The check didn't have the cap on the spectrum, or our DFT code's relaxation, spectra and levels, so the errors with those are untested.", "properties": {"density": {"bar": "met", "least_change_taken_as_resolved": "10%"}, "Young's modulus": {"bar": "missed, with an error in a change of 20%, against a bar of 13% and 44% for predicting no change", "least_change_taken_as_resolved": "22%"}, "refractive index": {"bar": "missed, with an error in a change of 11%, against a bar of 3.5% and 22% for predicting no change", "least_change_taken_as_resolved": "13%"}, "mean bond length": {"bar": "missed, with an error in a change of 2.7% among films, against a bar of 2% and 22% for predicting no change", "least_change_taken_as_resolved": "4%"}, "mean coordination number": {"bar": "missed, with an error in a change of 13% (15% among films), against a bar of 10% and 69% for predicting no change", "least_change_taken_as_resolved": "17%"}}, "failed": {"Tauc gap, between like materials": "an error in a change of 29%, against a bar of 9% and 24% for predicting no change"}}, "caution": "Some of these results are doubtful; see the notes after them.", "density_g_per_cm3": {"mean": 5.794, "standard_error": 0.023, "cells": 5}, "youngs_modulus_gpa": null, "refractive_index": {"mean": 4.951, "standard_error": 0.065, "cells": 5}, "tauc_gap_ev": {"mean": 0.677, "standard_error": 0.013, "cells": 5}, "mean_coordination": {"mean": 2.725, "standard_error": 0.019, "cells": 5}, "mean_bond_length_angstrom": {"mean": 2.806, "standard_error": 0.002, "cells": 5}, "formation_energy_ev_per_atom": {"mean": 0.045, "standard_error": 0.003, "cells": 5}, "reuss_lower_bound_on_youngs_modulus_gpa": null, "neighbours": {"As": {"As": {"number": 0.867, "median_distance_angstrom": 2.474}, "Sb": {"number": 1.644, "median_distance_angstrom": 2.698}, "Te": {"number": 0.544, "median_distance_angstrom": 2.641}}, "Sb": {"As": {"number": 0.755, "median_distance_angstrom": 2.698}, "Sb": {"number": 0.439, "median_distance_angstrom": 2.924}, "Te": {"number": 2.005, "median_distance_angstrom": 2.885}}, "Te": {"As": {"number": 0.227, "median_distance_angstrom": 2.641}, "Sb": {"number": 1.819, "median_distance_angstrom": 2.885}, "Te": {"number": 0.111, "median_distance_angstrom": 2.888}}}, "spectrum": {"note": "Near and below the gap it includes the defect states that so fast a quench leaves. There one cell's transition can dominate, and so coarse a mesh can exaggerate it.", "photon_energy_ev": [0.2, 0.7, 1.2, 1.7, 2.2, 2.7, 3.2, 3.7], "epsilon_2": [0.0, 2.0, 10.287, 18.851, 23.022, 22.353, 19.148, 15.694]}, "each_cells_hse06_gap_between_levels_at_gamma_ev": [0.855, 0.793, null, 0.755, 0.91], "hse06_shift_of_the_spectrum_ev": 0.25, "each_cells_refractive_index": [5.175, 4.878, 4.809, 4.892, 4.994], "notes_on_the_results": {"why_null": "Values of youngs_modulus_gpa and reuss_lower_bound_on_youngs_modulus_gpa that aren't known to be sound are left out.", "remarks": ["1 of the 6 melts showed Bragg peaks at first, and ended amorphous only when cooled again, faster.", "1 of the 6 melts ended with crystallites or stacked layers, and is left out.", "Cell 1 gave no response to a field. As VASP had left it, its gap in r²SCAN is under 0.25 eV, which is too narrow for a finite field.", "Cell 2 gave no response to a field. As VASP had left it, its gap in r²SCAN is under 0.25 eV, which is too narrow for a finite field.", "Cell 3 gave no response to a field. As VASP had left it, its gap in r²SCAN is under 0.25 eV, which is too narrow for a finite field.", "Cell 4 gave no response to a field. The electrons didn't reach self-consistency.", "HSE06's highest filled and lowest empty levels at Γ may be a defect's.", "HSE06's shift is how much further apart it puts the six levels on each side of the gap, on average, than r²SCAN does.", "Tauc's line is fitted to the cells' mean r²SCAN spectrum of independent electrons, raised by HSE06's shift, where α is 100,000 to 400,000 cm⁻¹.", "The cells that have a spectrum have a mean density of 5.794 g/cm³.", "These cells' mean spectrum absorbs at the index's wavelength (α is about 30,000 cm⁻¹, before any cap), so that figure is the real part.", "The index depends on the place and the shape of its cut. With a linear ramp from 0.2 eV below the cut to 0.2 eV above it, in place of the cap, it would be 4.977."]}, "run_times": ["melt and quench on a learned NEP in LAMMPS, and an anneal on PET-MAD-S 1.6, 6 runs (98 to 102 atoms): 850 to 1,379 s each on 4 vCPUs (AMD EPYC).", "r²SCAN+rVV10 relaxation in our DFT code, 5 runs (98 to 102 atoms): 75 to 188 s each on 8 vCPUs (AMD EPYC).", "r²SCAN optical spectrum and HSE06 levels in our DFT code, 5 runs (98 to 102 atoms): 118 to 190 s each on 16 vCPUs (AMD EPYC, Intel Xeon)."]}